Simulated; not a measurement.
{"formula": "CuAuAl2Se4", "space_group": "I-42m", "property": "effective masses", "method": {"name": "r²SCAN without spin–orbit coupling or phonons, as the bare bands' conductivity masses, averaged over each edge's carriers at 300 K", "program": "The DFT code and BoltzTraP2 26.3.1"}, "notes": ["A carrier's mass is the harmonic mean over directions.", "The distance to the next band is the least at one k-point, among the states within 0.1 eV of the edge.", "Spin–orbit coupling on its heavy atoms can change the masses markedly.", "Spin–orbit coupling splits a degenerate valence top, and can make the holes' density-of-states mass lighter.", "The remaining notes are on the crystal's structure and ground state.", "r²SCAN puts Cu's and Ag's filled d levels too high, so such a compound's gap is typically 0.6 to 1.1 eV too narrow, and can close."], "caution": "Some of these results are doubtful; see the notes after them.", "values": {"electron_mass_mₑ": 0.13, "electron_masses_by_direction_mₑ": {"in the ab plane": 0.12, "along c": 0.19}, "electron_density_of_states_mass_mₑ": 0.13, "effective_density_of_conduction_states_at_300_K_per_cm3": 1.2e+18, "conduction_bottom_at": "Γ", "distance_to_the_next_conduction_band_eV": 1.45, "hole_mass_mₑ": 0.85, "hole_masses_by_direction_mₑ": {"in the ab plane": 0.86, "along c": 0.83}, "hole_density_of_states_mass_mₑ": 1.6, "effective_density_of_valence_states_at_300_K_per_cm3": 4.9e+19, "valence_top_at": "Γ", "distance_to_the_next_valence_band_eV": 0.0}, "structure": {"cell": {"a": 5.612, "c": 11.615}, "sites": [["Cu", "2a", 0, 0, 0], ["Au", "2b", 0, 0, 0.5], ["Al", "4d", 0, 0.5, 0.25], ["Se", "8i", 0.2354, 0.2354, 0.1308]], "relaxed_in": "r²SCAN", "starting_structure": "a calculated one from the Alexandria database"}, "ground_state": {"method": "r²SCAN", "program": "dft", "energy_above_hull_meV_per_atom": 83, "magnetic_order": "none"}, "notes_on_the_results": {"notes": ["Two bands meet at the valence top, to within 5 meV.", "The gap of these bands, 0.72 eV, is well under HSE06's with spin–orbit coupling, 1.29, so a light band's mass is probably too light."], "on_the_method": {"known_error": "These bands' gap is far from HSE06's, which our tests don't cover, and a light band's mass can then be off by a factor of two or more."}}, "run_times": {"this_property": ["r²SCAN single point with band energies, 2 runs (8 atoms, 147 k-points): 16 s (bands at 38 k-points) and 32 s (bands at 105 k-points) on 4 vCPUs (AMD EPYC).", "r²SCAN single point with band energies, 4 runs (8 atoms, 147 k-points): from 13 s to 21 s (both of those: bands at 320 k-points) on 16 vCPUs (AMD EPYC), summing to 65 s.", "BoltzTraP2, band interpolation and Boltzmann transport (8 atoms, 3 bands, 550 irreducible k-points): 12 s on 4 vCPUs (AMD EPYC).", "Together these used 21 vCPU-minutes."]}}